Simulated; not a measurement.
{"material": "amorphous Ba₀.₈Y₀.₂O₁.₁ on GaN", "family": "amorphous insulators on GaN and silicon carbide", "design": {"channel": "GaN", "host": "Ba", "guest": "Y", "share": 0.2, "nitrogen": 0}, "what": "one cell of amorphous Ba₀.₈Y₀.₂O₁.₁", "formula": "Ba32Y8O44", "method": "Quenched from the melt with the learned potential PET-MAD, which also gave the vibrations, and relaxed with its cell in r²SCAN (our DFT code). The gap with vibrations is from one snapshot, so its difference from the gap at rest is noisy. A gap is at Γ. It passes over one filled level for every 20 anions, and up to as many empty ones that are spread over fewer than ten atoms. Our DFT code is version 0.2.0, and VASP is version 6.6.1, in our patched build r10. PET-MAD gives forces in two ways, as the gradient of its energy and by a quicker direct prediction, which needn't agree with it. This cell was quenched with the gradient, and the glasses in the method's own check against measurements with the direct forces. The optical permittivity is from r²SCAN in VASP.", "check_against_measurements": {"summary": "Barriers for holes were compared with 18 photoemission values from three groups, mostly of simple oxides on GaN. A change of insulator within one group's values was 0.63 eV off, against 1.03 eV for predicting no change, but among the metal oxides alone it was hardly better than predicting no change. Barriers for electrons failed the same check (1.6 eV off, no better than no change), and oxynitrides, the interface's own dipole and the other properties are unchecked.", "properties": {"barrier for holes": {"bar": "missed, with an error in a change of 0.63 eV, where 0.5 was allowed and predicting no change gives 1.03", "least_change_taken_as_resolved": "0.65 eV"}}, "failed": {"barrier for electrons": "an error in a change of 1.63 eV, against a bar of 0.50 and 1.60 for predicting no change"}}, "known_limit": "Against 12 measured cases on GaN and SiC, ten of this method's conduction edges were within about 0.8 eV, as often high as low. MgO's was about 3 eV too low, and that of an oxide of Al and Ti 1.5 eV too high. So a change in the barrier for electrons between insulators was no better than predicting none.", "caveats": ["By our own rule, a cell is partly crystallised if its cations' strongest Bragg peak is over half a perfect crystal's. Glassy ones have 0.15 to 0.4 of it, and some lie between.", "The hybrid's gaps of these glasses can miss those of real films by about 2 eV either way. Silica's is 9.9 eV against a measured 8.9 (Afanas'ev and Stesmans, 2000), and MgO's barriers on GaN are 2.3 eV for holes and 0.1 for electrons, against a measured 1.2 and 2.8 (Supardan and colleagues, 2019)."], "quench_ps": 13.8, "partly_crystallised": false, "density_g_cm3": 4.948, "optical_permittivity_zz": 3.503, "gap_ev": {"r2scan": 2.374, "hse06": 3.244, "dielectric_dependent_pbe0": 4.247, "dielectric_dependent_pbe0_with_vibrations": 4.013}, "cations": {"Ba": {"anions_around": 4.688, "median_bond_angstrom": 2.645}, "Y": {"anions_around": 5.125, "median_bond_angstrom": 2.236}}, "largest_force_left_ev_angstrom": 0.122, "structure_from_learned_potential": {"lattice_angstrom": [[12.578, 0.0, 0.0], [0.0, 12.578, 0.0], [0.0, 0.0, 12.578]], "sites_fractional": [["Ba", 0.666, 0.4504, 0.3049], ["O", 0.7992, 0.2205, 0.0275], ["Ba", 0.8307, 0.9138, 0.4373], ["Ba", 0.2436, 0.4565, 0.9767], ["O", 0.5571, 0.4153, 0.4629], ["Ba", 0.3573, 0.8168, 0.6127], ["Ba", 0.482, 0.707, 0.2312], ["O", 0.0343, 0.2716, 0.2338], ["O", 0.969, 0.0512, 0.4428], ["Ba", 0.7266, 0.815, 0.7298], ["Ba", 0.4898, 0.2668, 0.0855], ["O", 0.9364, 0.6412, 0.3897], ["Ba", 0.1779, 0.4533, 0.6332], ["Y", 0.5947, 0.7361, 0.4822], ["O", 0.6223, 0.4198, 0.0515], ["O", 0.8015, 0.236, 0.7836], ["O", 0.3242, 0.4903, 0.7811], ["O", 0.5679, 0.21, 0.8965], ["Y", 0.7184, 0.5604, 0.037], ["Ba", 0.703, 0.335, 0.5741], ["O", 0.3261, 0.2725, 0.9677], ["Ba", 0.0083, 0.4654, 0.3078], ["Y", 0.7229, 0.542, 0.7664], ["Y", 0.8332, 0.6187, 0.5313], ["O", 0.8522, 0.4934, 0.6538], ["Ba", 0.4672, 0.5275, 0.6201], ["Ba", 0.2085, 0.2227, 0.1728], ["O", 0.0534, 0.259, 0.9396], ["Y", 0.816, 0.6823, 0.2597], ["O", 0.3615, 0.7592, 0.8139], ["Y", 0.2263, 0.6502, 0.788], ["Ba", 0.1931, 0.1385, 0.8962], ["O", 0.3232, 0.3816, 0.5425], ["O", 0.5716, 0.8468, 0.3471], ["Ba", 0.355, 0.4873, 0.366], ["Ba", 0.3385, 0.9493, 0.2452], ["O", 0.5867, 0.8717, 0.5971], ["Ba", 0.6361, 0.0859, 0.7572], ["O", 0.1158, 0.7733, 0.8493], ["O", 0.7139, 0.6388, 0.3956], ["O", 0.3247, 0.6469, 0.0841], ["O", 0.2224, 0.6444, 0.6197], ["O", 0.8117, 0.3578, 0.3906], ["O", 0.8773, 0.7694, 0.5983], ["O", 0.18, 0.5667, 0.3377], ["Ba", 0.9094, 0.133, 0.6306], ["Ba", 0.4368, 0.309, 0.7824], ["Ba", 0.4901, 0.7177, 0.9566], ["O", 0.0958, 0.5215, 0.1069], ["O", 0.8299, 0.9918, 0.744], ["O", 0.3495, 0.0598, 0.4111], ["Y", 0.1826, 0.6548, 0.1825], ["Y", 0.704, 0.3137, 0.9157], ["O", 0.568, 0.1805, 0.6055], ["O", 0.102, 0.5274, 0.8384], ["Ba", 0.1219, 0.7267, 0.4549], ["O", 0.8152, 0.4655, 0.907], ["O", 0.0742, 0.0983, 0.7209], ["Ba", 0.4311, 0.2486, 0.4475], ["O", 0.4698, 0.8615, 0.1064], ["O", 0.0851, 0.7665, 0.0907], ["Ba", 0.8656, 0.1833, 0.3105], ["O", 0.2005, 0.8112, 0.2823], ["O", 0.8514, 0.5499, 0.1506], ["O", 0.1797, 0.8916, 0.5743], ["O", 0.6704, 0.6394, 0.6245], ["Ba", 0.9923, 0.645, 0.9683], ["Ba", 0.0291, 0.8793, 0.7071], ["O", 0.7091, 0.0527, 0.339], ["O", 0.6089, 0.4194, 0.7615], ["Ba", 0.0448, 0.9174, 0.2058], ["Ba", 0.9048, 0.1078, 0.9109], ["Ba", 0.9627, 0.3855, 0.7924], ["Ba", 0.1679, 0.0679, 0.5102], ["Ba", 0.5547, 0.0191, 0.4626], ["O", 0.6625, 0.6781, 0.1539], ["O", 0.378, 0.3171, 0.2517], ["O", 0.4427, 0.6685, 0.471], ["Ba", 0.6657, 0.9269, 0.1862], ["O", 0.8504, 0.8493, 0.246], ["O", 0.1955, 0.0277, 0.0928], ["Ba", 0.2426, 0.8477, 0.989], ["Ba", 0.9447, 0.3608, 0.0755], ["O", 0.6878, 0.6631, 0.8897]]}, "structure_after_r2scan": {"lattice_angstrom": [[12.293, -0.016, -0.951], [-0.016, 13.187, 0.216], [-0.951, 0.216, 12.104]], "sites_fractional": [["Ba", 0.5993, 0.4015, 0.2687], ["O", 0.836, 0.215, 0.0397], ["Ba", 0.8523, 0.8984, 0.421], ["Ba", 0.2578, 0.4452, 0.9969], ["O", 0.5021, 0.4496, 0.4286], ["Ba", 0.3676, 0.8473, 0.6443], ["Ba", 0.4825, 0.6633, 0.2726], ["O", 0.1401, 0.2985, 0.2701], ["O", 0.9343, 0.0699, 0.4175], ["Ba", 0.7509, 0.8254, 0.7757], ["Ba", 0.5288, 0.2141, 0.0634], ["O", 0.9175, 0.6261, 0.4211], ["Ba", 0.1682, 0.4717, 0.5956], ["Y", 0.6062, 0.8036, 0.5136], ["O", 0.6427, 0.3845, 0.038], ["O", 0.8122, 0.2488, 0.7637], ["O", 0.3875, 0.5537, 0.8903], ["O", 0.5818, 0.2122, 0.8649], ["Y", 0.7368, 0.5243, 0.0484], ["Ba", 0.7009, 0.3562, 0.571], ["O", 0.3422, 0.267, 0.9693], ["Ba", 0.9577, 0.449, 0.358], ["Y", 0.7239, 0.5493, 0.7741], ["Y", 0.8192, 0.6486, 0.553], ["O", 0.8453, 0.5135, 0.6641], ["Ba", 0.4628, 0.5623, 0.5798], ["Ba", 0.2568, 0.1755, 0.1918], ["O", 0.0732, 0.2671, 0.9473], ["Y", 0.7932, 0.667, 0.2703], ["O", 0.3652, 0.7853, 0.8404], ["Y", 0.2552, 0.6489, 0.7938], ["Ba", 0.2045, 0.1498, 0.8774], ["O", 0.3365, 0.388, 0.6073], ["O", 0.6425, 0.9194, 0.3929], ["Ba", 0.2898, 0.4351, 0.3114], ["Ba", 0.3292, 0.8857, 0.3213], ["O", 0.5823, 0.8972, 0.6566], ["Ba", 0.6387, 0.0888, 0.7296], ["O", 0.1248, 0.7507, 0.826], ["O", 0.6955, 0.6967, 0.406], ["O", 0.3062, 0.5844, 0.1773], ["O", 0.2678, 0.64, 0.6203], ["O", 0.7805, 0.3329, 0.3775], ["O", 0.8742, 0.7945, 0.6139], ["O", 0.1419, 0.5511, 0.3587], ["Ba", 0.8832, 0.1304, 0.6133], ["Ba", 0.4437, 0.3723, 0.8154], ["Ba", 0.5107, 0.6885, 0.9696], ["O", 0.0883, 0.5173, 0.0643], ["O", 0.844, 0.9986, 0.7651], ["O", 0.3228, 0.0728, 0.3763], ["Y", 0.1413, 0.6328, 0.1896], ["Y", 0.7309, 0.3007, 0.9096], ["O", 0.5992, 0.1888, 0.5519], ["O", 0.1439, 0.5113, 0.7975], ["Ba", 0.1143, 0.721, 0.4657], ["O", 0.8273, 0.4519, 0.9145], ["O", 0.0786, 0.1208, 0.6837], ["Ba", 0.4141, 0.2652, 0.4874], ["O", 0.4351, 0.8299, 0.1574], ["O", 0.0651, 0.7441, 0.0573], ["Ba", 0.8221, 0.1803, 0.2585], ["O", 0.154, 0.7882, 0.2798], ["O", 0.8654, 0.5354, 0.1888], ["O", 0.1651, 0.9007, 0.5574], ["O", 0.6706, 0.6726, 0.6435], ["Ba", 0.9965, 0.6295, 0.9078], ["Ba", 0.0428, 0.8987, 0.713], ["O", 0.6442, 0.0906, 0.2057], ["O", 0.604, 0.442, 0.7268], ["Ba", 0.0125, 0.8848, 0.1511], ["Ba", 0.9423, 0.1073, 0.927], ["Ba", 0.975, 0.3813, 0.7914], ["Ba", 0.1411, 0.0805, 0.4872], ["Ba", 0.5453, 0.0903, 0.3748], ["O", 0.6413, 0.6107, 0.1624], ["O", 0.4381, 0.2691, 0.2623], ["O", 0.4423, 0.7589, 0.4634], ["Ba", 0.6293, 0.9059, 0.1812], ["O", 0.8307, 0.8216, 0.2252], ["O", 0.1368, 0.0084, 0.0169], ["Ba", 0.2445, 0.8402, 0.9985], ["Ba", 0.995, 0.3541, 0.1], ["O", 0.7085, 0.6481, 0.9146]]}, "run_times": ["r²SCAN and HSE06 on the channel's crystal in our DFT code (4 atoms): 11 s on 16 vCPUs (Intel Xeon).", "melt and quench of the insulator on the channel with PET-MAD, 10 runs (282 atoms): 935 to 1,796 s each on 16 vCPUs (AMD EPYC, Intel Xeon).", "r²SCAN relaxation of the stack in our DFT code, 10 runs (372 atoms): 709 to 2,861 s each on 16 vCPUs (Intel Xeon).", "melt, quench and vibrations of the glass with PET-MAD, on its energy's gradient, 6 runs (84 atoms): 2,294 to 2,409 s each on 4 vCPUs (AMD EPYC).", "r²SCAN relaxation of the glass in our DFT code, 6 runs (84 atoms): 245 to 556 s each on 16 vCPUs (AMD EPYC, Intel Xeon).", "levels of the glass in our DFT code, once with HSE06 and twice with dielectric-dependent PBE0, 6 runs (84 atoms): 212 to 540 s each on 16 vCPUs (AMD EPYC)."]}